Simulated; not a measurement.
{"formula": "WSe2", "space_group": "P-6m2", "property": "second-order optical susceptibility", "method": {"name": "r²SCAN perturbation theory to third order, for the electrons at low frequency with the ions held, on the structure from r²SCAN+rVV10", "program": "The DFT code, with our own scripts for the figures over directions", "known_error": "In our tests on CdTe, ZnGeP₂, GaAs and ZnO, whose gaps in r²SCAN are under 1.5 eV, the largest entries were 1.2, 1.2, 1.35 and 3.2 times those measured with infrared light (ZnO's by Zu et al., arXiv:2304.14532), and a smaller entry was far rougher."}, "notes": ["The response has local fields but no excitons, and keeps r²SCAN's own gap, which is about 1.4 eV on its k-mesh, though a mesh can miss the band edges.", "d is half of χ⁽²⁾, in Voigt's notation with x along a and z along c. Symmetry, and Kleinman's at low frequency, gives the entries that aren't listed, and all change sign in the inverted crystal.", "A powder's d is Kurtz and Perry's root mean square over orientations, which ignores phase matching. The largest d is a size, without its sign.", "A direction in square brackets is a lattice vector's.", "The values leave out spin–orbit coupling.", "The remaining notes are on the crystal's structure and ground state.", "The gap in r²SCAN+rVV10 is typically 20 to 30% too narrow, by our tests.", "With spin–orbit coupling a gap in r²SCAN+rVV10 is usually too narrow, so it needn't be nearer the real one than the gap without."], "values": {"powder_d_pm_per_V": 6.85, "largest_d_with_pump_and_harmonic_polarised_alike_pm_per_V": 9.93, "light_polarised_for_that_d": "along [1 −1 0]", "d_pm_per_V": {"d22": 9.93}, "refractive_indices_for_light_polarised": {"across c": 3.79, "along c": 2.469}, "miller_ratio_pm_per_V": 0.006}, "measured": ["Measured on WSe2 (2H, P63/mmc): refractive index 4.35 (single crystal, in the basal plane, 298 K, long-wavelength limit, interference fringes).", "Measured on WSe2 (P63/mmc): refractive index 4.5 (at 589 nm, only one index listed).", "Measured on WSe2 (P63/mmc): refractive index 3.99 (at 1550 nm, in the basal plane, spectroscopic ellipsometry).", "Measured on WSe2 (P63/mmc): refractive index 4.5."], "structure": {"cell": {"a": 3.303, "c": 26.503}, "sites": [["W", "1a", 0, 0, 0], ["W", "1d", "1/3", "2/3", 0.5], ["W", "2g", 0, 0, 0.2517], ["Se", "2g", 0, 0, 0.4372], ["Se", "2h", "1/3", "2/3", 0.0628], ["Se", "2i", "2/3", "1/3", 0.1889], ["Se", "2i", "2/3", "1/3", 0.3145]], "relaxed_in": "r²SCAN+rVV10", "starting_structure": "a calculated one from the Open Quantum Materials Database"}, "ground_state": {"method": "r²SCAN+rVV10", "program": "dft", "energy_above_hull_meV_per_atom": 5, "magnetic_order": "none"}, "notes_on_the_results": {"notes": ["Miller's ratio is the powder's d over the cube of the mean linear susceptibility. The run bounds its own numerical error at 0.01 pm/V in an entry of d.", "The remaining notes are on the crystal's structure and ground state.", "The crystal lies 5 meV per atom above another structure of this formula, a measured one (COD 9012193) in space group P6_3/mmc."]}, "run_times": {"this_property": ["r²SCAN DFPT Raman tensors and χ⁽²⁾ with their ground state (12 atoms, 49 k-points, 392-point k-mesh for the density and further k-points of its own for the field's response): 4.3 min on 16 vCPUs (AMD EPYC)."]}}